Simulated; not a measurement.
{"formula": "TbCuSnS3", "space_group": "P2_1/m", "property": "effective masses", "method": {"name": "r²SCAN without spin–orbit coupling or phonons, as the bare bands' conductivity masses, averaged over each edge's carriers at 300 K", "program": "Our DFT code and BoltzTraP2 26.3.1", "known_error": "We have no test with 4f electrons in the core, and in our tests against HSE06 with spin–orbit coupling, r²SCAN's mean masses were 8% off for the electrons of 12 semiconductors and 13% off for the holes of nine, which were mostly too light."}, "notes": ["A carrier's mass is the harmonic mean over directions.", "The distance to the next band is the least at one k-point, among the states within 0.1 eV of the edge.", "Real 4f levels, which are left out, can lie within the gap, and then take the place of a band edge.", "Coordinates of k are in the reciprocal axes of the conventional cell.", "The remaining notes are on the crystal's structure and ground state.", "Tb is calculated as trivalent, with its 4f electrons held in the core, so their moment and levels are left out. Its PAW file is pslibrary's, regenerated with an added f projector that was set by agreement with VASP.", "r²SCAN puts Cu's and Ag's filled d levels too high, so such a compound's gap is typically 0.6 to 1.1 eV too narrow, and can close.", "The ground state's values with spin–orbit coupling are our DFT code's without it, plus the changes that VASP finds in r²SCAN, since our DFT code can't add it with our PAW files that hold 4f electrons in the core."], "values": {"electron_mass_mₑ": 0.78, "electron_masses_by_direction_mₑ": {"at 7° from a": 0.39, "at 7° from the normal to the ab plane": 1.2, "along b": 2.0}, "electron_density_of_states_mass_mₑ": 1.0, "effective_density_of_conduction_states_at_300_K_per_cm3": 2.7e+19, "conduction_bottom_at": "zone-boundary point k = (0, 0, 0.5)", "distance_to_the_next_conduction_band_eV": 0.18, "hole_mass_mₑ": 1.1, "hole_masses_by_direction_mₑ": {"at 8° from c": 0.68, "at 8° from the normal to the bc plane": 1.0, "along b": 2.7}, "hole_density_of_states_mass_mₑ": 1.1, "effective_density_of_valence_states_at_300_K_per_cm3": 2.9e+19, "valence_top_at": "Γ", "distance_to_the_next_valence_band_eV": 0.06}, "structure": {"cell": {"a": 4.009, "b": 10.299, "c": 6.719, "beta": 106.37}, "sites": [["Tb", "2a", 0, 0, 0], ["Cu", "2e", 0.454, 0.25, 0.9487], ["Sn", "2e", 0.5923, 0.25, 0.5095], ["S", "2e", 0.0678, 0.25, 0.1536], ["S", "4f", 0.3722, 0.0701, 0.7305]], "relaxed_in": "r²SCAN", "starting_structure": "a calculated one from the Alexandria database"}, "ground_state": {"method": "r²SCAN", "program": "our DFT code", "energy_above_hull_meV_per_atom": 31, "magnetic_order_without_4f_moments": "none"}, "run_times": {"this_property": ["Our DFT code, r²SCAN single point with band energies, 6 runs (12 atoms, 40 k-points): from 5 s (bands at 72 k-points) to 11 s (bands at 288 k-points) on 16 vCPUs (AMD EPYC), summing to 49 s.", "BoltzTraP2, band interpolation and Boltzmann transport (12 atoms, 6 bands, 690 irreducible k-points): 40 s on 4 vCPUs (AMD EPYC).", "Together these used 16 vCPU-minutes."]}}